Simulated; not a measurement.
{"material": "amorphous Ca₅₀Si₅₀ oxynitride with 36% N", "family": "silicate glasses and oxynitrides", "design": {"base": "Si", "second": "Ca", "second_percent": 50, "third": null, "third_percent": 0, "fourth": null, "fourth_percent": 0, "nitrogen": 36}, "nominal_atomic_percent": {"Ca": 22.01, "N": 20.15, "O": 35.82, "Si": 22.01}, "method": "The learned potential PET-MAD-S 1.6 cooled 6 melts of about 100 atoms (starting temperature 3400 to 4100 K) at 76 to 91 K/ps, with its pressure corrected to DFT's, to 45% of their starting temperature, and then to 300 K in a few ps. r²SCAN+rVV10 then relaxed each glass's atoms and volume at 0 K. Springs kept the hot anions from pairing. So fast a quench leaves more disorder than a real glass has, and the composition may really crystallise or unmix. VASP then calculated the cells in r²SCAN+rVV10 at one k-point, without spin. A cell counts as relaxed if no force is over 0.15 eV/Å. A learned potential proposes how the ions follow a strain or a field, and directions in which it slides are pinned. That can leave one cell's modulus a fifth too high. The moduli are Voigt's averages, an upper bound. Neighbours are counted within 1.32 times the cation's usual distance to its three nearest anions, and their means are over the cations. The mean bond length averages each kind of bond's median. The formation energy is from the elements' crystals and molecules, whose runs had their own cutoff and k-meshes, with no correction. The electrons' responses are plain r²SCAN's. The spectrum is of independent electrons on a finer mesh, with the empty bands raised by HSE06's shift. Tauc's line is fitted where α is 30,000 to 200,000 per cm, and no gap is given where it ends well below the cells' lowest transitions. The index is at 633 nm, from ε∞ in a finite field, with that spectrum's dispersion.", "check_against_measurements": {"summary": "Against measurements on dense films and bulk glasses of oxides and oxynitrides, this method's mean error, and its root-mean-square error in a change, were: density 1% low and 5% (45 cases); Young's modulus 18% low and 21% (29 cases); index 1% high and 3% (34 cases); dielectric constant κ 3% low and 37% (76 cases); Tauc gap 13% low and 23% (31 cases, and 1 with no value). Over amorphous materials of all sorts, they were 1% high and 2% for 50 bond lengths, and 1% high and 13% for 53 coordination numbers. No formation energy or thermal conductivity was compared.", "properties": {"density": {"bar": "met", "least_change_taken_as_resolved": "12%"}, "Young's modulus": {"bar": "missed, with an error in a change of 21% (23% among films), against a bar of 11% and 64% for predicting no change", "least_change_taken_as_resolved": "26%"}, "refractive index": {"bar": "missed, with an error in a change of 4.1% among films, against a bar of 3.5% and 19% for predicting no change", "least_change_taken_as_resolved": "7%"}, "dielectric constant κ": {"bar": "missed, with an error in a change of 37% (45% among films), against a bar of 15% and 90% for predicting no change", "least_change_taken_as_resolved": "57%"}, "Tauc gap": {"bar": "missed, with an error in a change of 23%, against a bar of 9% and 39% for predicting no change", "least_change_taken_as_resolved": "26%"}, "mean bond length": {"bar": "missed, with an error in a change of 2.7% among films, against a bar of 2% and 22% for predicting no change", "least_change_taken_as_resolved": "4%"}, "mean coordination number": {"bar": "missed, with an error in a change of 13% (15% among films), against a bar of 10% and 69% for predicting no change", "least_change_taken_as_resolved": "17%"}}}, "density_g_per_cm3": {"mean": 2.941, "standard_error": 0.017, "cells": 6}, "youngs_modulus_gpa": {"mean": 95.885, "standard_error": 3.506, "cells": 6}, "refractive_index": {"mean": 1.822, "standard_error": 0.011, "cells": 4}, "static_dielectric_constant": {"mean": 11.175, "standard_error": 0.866, "cells": 4}, "tauc_gap_ev": {"mean": 4.652, "standard_error": 0.175, "cells": 4}, "mean_coordination": {"mean": 5.004, "standard_error": 0.016, "cells": 6}, "mean_bond_length_angstrom": {"mean": 2.131, "standard_error": 0.005, "cells": 6}, "formation_energy_ev_per_atom": {"mean": -2.511, "standard_error": 0.009, "cells": 6}, "reuss_lower_bound_on_youngs_modulus_gpa": 84.187, "neighbours": {"Ca": {"N": {"number": 1.932, "median_distance_angstrom": 2.531}, "O": {"number": 4.068, "median_distance_angstrom": 2.38}}, "N": {"Ca": {"number": 2.125, "median_distance_angstrom": 2.531}, "Si": {"number": 2.108, "median_distance_angstrom": 1.713}}, "O": {"Ca": {"number": 2.509, "median_distance_angstrom": 2.38}, "Si": {"number": 1.266, "median_distance_angstrom": 1.651}}, "Si": {"N": {"number": 1.931, "median_distance_angstrom": 1.713}, "O": {"number": 2.069, "median_distance_angstrom": 1.651}}}, "spectrum": {"note": "Near and below the gap it includes the defect states that so fast a quench leaves.", "photon_energy_ev": [3.7, 4.2, 4.7, 5.2, 5.7, 6.2, 6.7, 7.2, 7.7], "epsilon_2": [0.013, 0.01, 0.105, 0.197, 0.44, 0.826, 1.308, 1.842, 2.384]}, "notes_on_the_results": {"remarks": ["HSE06's highest filled and lowest empty levels at Γ, which may be a defect's, lie 4.11, 3.15, 4.43, 3.89 eV apart in the cells. It puts the six levels on each side of the gap 1.00 eV further apart, on average, than r²SCAN does.", "Tauc's line is fitted to the cells' mean r²SCAN spectrum of independent electrons, raised by that much, where α is 30,000 to 200,000 cm⁻¹. α first reaches 10,000 cm⁻¹ at 4.65 eV and 100,000 cm⁻¹ at 6.05 eV.", "The cells' own indices are 1.822, 1.846, 1.825, 1.795, and those cells' mean density is 2.942 g/cm³."]}, "run_times": ["melt and quench on the learned potential PET-MAD-S 1.6 (with VASP's single points, to correct its pressure), 6 runs (97 to 100 atoms): 3,757 to 4,689 s each on 4 vCPUs (Intel Xeon).", "r²SCAN+rVV10 relaxation in VASP, 6 runs (97 to 100 atoms): 319 to 2,034 s each on 16 vCPUs (AMD EPYC, Intel Xeon).", "r²SCAN response to a field in VASP, 4 runs (100 atoms): 1,502 to 2,848 s each on 16 vCPUs (AMD EPYC).", "r²SCAN+rVV10 force constants in VASP, 4 runs (100 atoms): 782 to 982 s each on 16 vCPUs (AMD EPYC).", "r²SCAN+rVV10 elastic constants in VASP, 6 runs (97 to 100 atoms): 698 to 1,500 s each on 16 vCPUs (AMD EPYC, Intel Xeon).", "HSE06 levels in VASP, 4 runs (100 atoms): 209 to 458 s each on 16 vCPUs (AMD EPYC, Intel Xeon).", "r²SCAN optical spectrum in VASP, 4 runs (100 atoms): 494 to 631 s each on 16 vCPUs (AMD EPYC)."]}